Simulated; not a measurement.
{"formula": "Sr2Pd4In3Sb", "space_group": "P-4m2", "property": "orbital make-up of the electronic states", "method": {"name": "r²SCAN, with Löwdin's projections of the states", "program": "our DFT code", "known_error": "In our tests on 61 crystals, our DFT code and VASP agreed within 0.05 eV on a centre and 1 point on a share nine times in ten, but another choice of orbitals often changes a share by 10 to 60% of itself, and typically moves a centre by 0.1 eV, or by 0.3 for an early metal's d and 0.7 for a metal's p."}, "notes": ["Our DFT code projects the states on free atoms' orbitals, made orthogonal by Löwdin's method, and our own script averages over energy, so counts and shares are approximate.", "A shell's centre is the mean energy of the middle 80% of its filled states, over all its element's atoms, and its marks are the means around their 10% and 90% points. Its count includes its share of the bonds, so a formally empty shell has one too.", "Energies are from the Fermi level, and states are counted down to −12 eV, or −17 for In 5s, In 5p, Sb 5s and Sb 5p. A shell may have gaps between its marks, so its centre is a mean and needn't be a level. Weight in a distant band can pull a mark far out, and the centre too.", "Densities of states are of both spins, and are converged to about 5%, except beside narrow peaks and in dips. Those at the Fermi level are averaged over about 0.1 eV, so beside a steep edge they take in its tail.", "The rest of the states lies in shells that aren't named, such as most elements' outer s, or in no orbital, as between the atoms. Most metals' empty p shells aren't projected on, so their neighbours' counts and shares take in part of that weight.", "The empty d shell of Sr is projected on for the shares, and not for the counts.", "The d shell of Sr is wide enough to take in part of the neighbours' states, so its weight at the Fermi level can be too high.", "These states are calculated without spin–orbit coupling, which would split In 5p and Sb 5p."], "structure": {"cell": {"a": 4.746, "c": 10.444}, "sites": [["Sr", "2g", 0, 0.5, 0.2409], ["Pd", "1a", 0, 0, 0], ["Pd", "1b", 0.5, 0.5, 0], ["Pd", "2g", 0, 0.5, 0.6257], ["In", "1c", 0.5, 0.5, 0.5], ["In", "2g", 0, 0.5, 0.8813], ["Sb", "1d", 0, 0, 0.5]], "relaxed_in": "r²SCAN", "starting_structure": "a calculated one from the Alexandria database"}, "values": {"filled_shells": {"Pd 4d": {"electrons_per_atom": 9.4, "centre_eV": -3.09, "lower_mark_eV": -4.3, "upper_mark_eV": -2.0}, "In 5s": {"electrons_per_atom": 1.4, "centre_eV": -5.67, "lower_mark_eV": -7.2, "upper_mark_eV": -1.3}, "In 5p": {"electrons_per_atom": 2.2, "centre_eV": -2.49, "lower_mark_eV": -5.2, "upper_mark_eV": -0.4}, "Sb 5s": {"electrons_per_atom": 1.6, "centre_eV": -9.72, "lower_mark_eV": -10.7, "upper_mark_eV": -3.6}, "Sb 5p": {"electrons_per_atom": 3.6, "centre_eV": -3.23, "lower_mark_eV": -5.9, "upper_mark_eV": -0.6}}, "states_at_the_fermi_level_per_eV_per_atom": 0.37, "mean_states_per_eV_per_atom_in_ranges_from_the_fermi_level": {"−1.5 to 0 eV": 0.43, "−0.3 to 0 eV": 0.39, "0 to 0.3 eV": 0.42, "0 to 1.5 eV": 0.44}, "shares_at_the_fermi_level_percent": {"In 5p": 38, "Pd 4d": 20, "Sr 4d": 17, "Sb 5p": 9, "In 5s": 6, "Sb 5s": 1, "the rest": 8}, "states_at_the_fermi_level_per_eV_per_atom_of_its_element": {"Sr 4d": 0.32, "Pd 4d": 0.18, "In 5s": 0.078, "In 5p": 0.47, "Sb 5s": 0.047, "Sb 5p": 0.32}}, "ground_state": {"method": "r²SCAN", "program": "our DFT code", "energy_above_hull_meV_per_atom": 83, "magnetic_order": "none"}, "notes_on_the_results": {"notes": ["Within 1.5 eV of the Fermi level the density of states, per eV and atom and averaged over about 0.1 eV, is highest (0.58) at −0.80 eV. Within 1.5 eV of the Fermi level it is lowest (0.29) at −1.30 eV."]}, "run_times": {"this_property": ["Our DFT code, r²SCAN single point with density of states, 2 runs (10 atoms, 256 k-points, 1,372-point k-mesh for the density of states): 41 to 59 s each on 16 vCPUs.", "Of these, the runs added for the analysis of the shells (methods run: r²SCAN) used 11 vCPU-minutes.", "Of these, the runs added for the analysis of the Fermi level (methods run: r²SCAN) used 16 vCPU-minutes.", "A calculation may also rest on runs that weren't added for it."]}}